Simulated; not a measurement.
{"formula": "Ta2V3P2", "space_group": "C2/m", "property": "orbital make-up of the electronic states", "method": {"name": "r²SCAN, with Löwdin's projections of the states", "program": "our DFT code", "known_error": "In our tests on 61 crystals, our DFT code and VASP agreed within 0.05 eV on a centre and 1 point on a share nine times in ten, but another choice of orbitals often changes a share by 10 to 60% of itself, and typically moves a centre by 0.1 eV, or by 0.3 for an early metal's d and 0.7 for a metal's p."}, "notes": ["Our DFT code projects the states on free atoms' orbitals, made orthogonal by Löwdin's method, and our own script averages over energy, so counts and shares are approximate.", "A shell's centre is the mean energy of the middle 80% of its filled states, over all its element's atoms, and its marks are the means around their 10% and 90% points. Its count includes its share of the bonds, so a formally empty shell has one too.", "Energies are from the Fermi level, and states are counted down to −17 eV. A shell may have gaps between its marks, so its centre is a mean and needn't be a level. Weight in a distant band can pull a mark far out, and the centre too.", "Densities of states are of both spins, and are converged to about 5%, except beside narrow peaks and in dips. Those at the Fermi level are averaged over about 0.1 eV, so beside a steep edge they take in its tail.", "The rest of the states lies in shells that aren't named, such as most elements' outer s, or in no orbital, as between the atoms. Most metals' empty p shells aren't projected on, so their neighbours' counts and shares take in part of that weight.", "These states are calculated without spin–orbit coupling, which would split Ta 5d."], "structure": {"cell": {"a": 9.328, "b": 3.349, "c": 6.803, "beta": 113.17}, "sites": [["Ta", "4i", 0.3683, 0, 0.2105], ["V", "2a", 0, 0, 0], ["V", "4i", 0.1294, 0, 0.4376], ["P", "4i", 0.3369, 0, 0.7852]], "relaxed_in": "r²SCAN", "starting_structure": "a calculated one from the Alexandria database"}, "values": {"filled_shells": {"Ta 5d": {"electrons_per_atom": 4.2, "centre_eV": -2.72, "lower_mark_eV": -6.7, "upper_mark_eV": -0.8}, "V 3d": {"electrons_per_atom": 4.1, "centre_eV": -2.06, "lower_mark_eV": -5.5, "upper_mark_eV": -0.4}, "P 3p": {"electrons_per_atom": 3.6, "centre_eV": -5.38, "lower_mark_eV": -7.1, "upper_mark_eV": -3.1}}, "states_at_the_fermi_level_per_eV_per_atom": 0.74, "mean_states_per_eV_per_atom_in_ranges_from_the_fermi_level": {"−1.5 to 0 eV": 0.71, "−0.3 to 0 eV": 0.79, "0 to 0.3 eV": 0.51, "0 to 1.5 eV": 0.76}, "shares_at_the_fermi_level_percent": {"V 3d": 68, "Ta 5d": 23, "P 3p": 3, "the rest": 6}, "states_at_the_fermi_level_per_eV_per_atom_of_its_element": {"Ta 5d": 0.6, "V 3d": 1.17, "P 3p": 0.067}}, "ground_state": {"method": "r²SCAN", "program": "our DFT code", "energy_above_hull_meV_per_atom": 74, "magnetic_order": "none"}, "notes_on_the_results": {"notes": ["Within 1.5 eV of the Fermi level the density of states, per eV and atom and averaged over about 0.1 eV, is highest (1.13) at +1.15 eV. Within 1.5 eV of the Fermi level it is lowest (0.40) at −0.65 eV."]}, "run_times": {"this_property": ["Our DFT code, r²SCAN single point with density of states (7 atoms, 12×12×12 k-mesh, 22×22×22 k-mesh for the density of states): 68 s on 16 vCPUs (AMD EPYC)."]}}